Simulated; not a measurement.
{"formula": "Cs2AuO2", "space_group": "I4/mmm", "property": "Mössbauer parameters", "of": {"nucleus": "197Au"}, "method": {"name": "r²SCAN+rVV10", "program": "dft", "known_error": "Those of linear gold(I) were 11 to 38% too small, and those of square-planar gold(III) up to 1.9 mm/s off, most of all where the measured one is near zero. These runs use the DFT code's usual PAW data, as the ground state did."}, "notes": ["The hyperfine field rests on the calculated magnetic order, leaves out its orbital and dipolar parts, which can be as large, and isn't given as a value. It has hardly been tested at this nucleus, and may be several times off.", "Spin–orbit coupling is left out, which can move the gradients at and beside Au. In our tests it moved some heavy elements' by next to nothing, and Bi's in Bi₂Se₃ by over half.", "The gradients are those of the magnetic state, whose order, uneven filling of the orbitals or slight distortion can give a site a gradient or an asymmetry that the structure's symmetry forbids.", "The line was fitted to shifts from −1.47 to +2.45 mm/s, so one outside that range may be further off.", "The remaining notes are on the crystal's structure and ground state.", "Where the moments lie on non-metals, the gap in r²SCAN+rVV10 can be far narrower than a hybrid functional's.", "r²SCAN+rVV10 can choose the wrong magnetic order, or give one to a crystal that really has none."], "caution": "The crystal's structure or ground state is in some doubt; see the notes after the results.", "values": {"sites": {"Au": {"isomer_shift_mm_per_s": null, "quadrupole_splitting_mm_per_s": -6.99, "Vzz_1e21_V_per_m2": -61.9, "asymmetry": 0.63, "Vzz_axis": "along c (towards a neighbouring O)", "contact_hyperfine_field_T": null}}}, "structure": {"cell": {"a": 4.35, "c": 14.088}, "sites": [["Cs", "4e", 0, 0, 0.347], ["Au", "2a", 0, 0, 0], ["O", "4e", 0, 0, 0.1359]], "relaxed_in": "r²SCAN+rVV10", "starting_structure": "a calculated one from the Alexandria database"}, "ground_state": {"method": "r²SCAN+rVV10", "program": "dft", "energy_above_hull_meV_per_atom": 26, "magnetic_order": "antiferromagnetic", "kind_of_order_is_decided_in_this_method": false}, "notes_on_the_results": {"notes": ["The parameters are for atoms at rest. Velocities are for the γ ray of 77.3 keV. The splitting has the sign of eQVzz, for the ground level's tabulated quadrupole moment Q of +547 mb (Stone, IAEA, INDC(NDS)-0833, 2021).", "At Au the isomer shift comes out as +5.90 mm/s.", "At Au the calculation gives a contact hyperfine field of size 34.8 T.", "The isomer shift is against a source in Pt, from the density at the nucleus by a straight line that is fitted to the measured shifts of 12 sites. It misses those by nearly a fifth of their range, so the shift isn't given as a value.", "The remaining notes are on the crystal's structure and ground state.", "The magnetic order is undecided, since the lowest states are too close to rank with confidence. DFT often gives a metal weak moments that the real one lacks, so this one's may not be real.", "A distortion to a lower symmetry strains the crystal by up to 2.0%, which is averaged out in the structure that is given."]}, "run_times": {"this_property": ["r²SCAN+rVV10 single point with electric field gradients (10 atoms, 1,512 k-points, spin-polarised): 70 s on 16 vCPUs (Intel Xeon).", "r²SCAN+rVV10 single point with electric field gradients on a coarser k-mesh as a check (10 atoms, 864 k-points, spin-polarised): 76 s on 16 vCPUs (Intel Xeon).", "Together these used 39 vCPU-minutes."]}}